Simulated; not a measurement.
{"formula": "ZrRh4Zn2Al", "space_group": "P4/mmm", "property": "phonon-limited electrical resistivity", "method": {"name": "Harmonic phonons and their coupling to the electrons by linear response in r²SCAN, without spin–orbit coupling, and then the Boltzmann equation, whose result our own script scales to the converged plasma energy", "program": "dft", "known_error": "In our tests it gave 0.35 to 1.6 times the measured resistivities of 37 compounds, and typically 0.85 times."}, "notes": ["The mesh of phonons stands for a supercell 12 Å wide. The electrons' smearing of 0.4 eV, with which the phonons were calculated, can hide a weak charge-density wave. For the sums over the Fermi surface, the phonons and their coupling were interpolated onto a much denser mesh.", "The resistivity that is given without an axis is the inverse of the conductivity's mean over directions, the mean free path is a mean too, and the plasma energy a root mean square.", "The mean free path isn't scaled to the converged plasma energy, and its convergence with the mesh for the Fermi surface wasn't checked. With an eighth of the points on the mesh for the Fermi surface, the resistivity comes out within 1%, and the wire's differs by under 1%. The full mesh's density of states is within 3% of the converged one. The phonons' own mesh wasn't refined. At q = (0.5, 0, 0), q = (0.5, 0, 0.5), q = (0.5, 0.5, 0) and q = (0.5, 0.5, 0.5) in the reciprocal axes of the cell that is given, where a distortion would double the primitive cell, the phonons are merely interpolated, so an instability there could be missed.", "In our tests on 20 superconductors, λ in r²SCAN was typically 1.5 times the value inferred from experiment."], "structure": {"cell": {"a": 4.293, "c": 6.189}, "sites": [["Zr", "1a", 0, 0, 0], ["Rh", "4i", 0, 0.5, 0.2642], ["Zn", "1b", 0, 0, 0.5], ["Zn", "1c", 0.5, 0.5, 0], ["Al", "1d", 0.5, 0.5, 0.5]], "relaxed_in": "r²SCAN", "starting_structure": "a calculated one from the Open Quantum Materials Database"}, "values": {"resistivity_300K_microohm_cm": 8.7, "resistivity_by_axis_300K_microohm_cm": {"a": 9.3, "c": 7.8}, "resistivity_rise_300K_percent_per_K": 0.37, "resistivity_77K_microohm_cm": 1.3, "resistivity_of_8nm_wire_along_best_of_three_axes_300K_microohm_cm": 17, "current_weighted_mean_free_path_300K_nm": 26, "drude_lifetime_300K_fs": 35, "electronic_thermal_conductivity_by_wiedemann_franz_300K_W_per_m_K": 84, "plasma_energy_eV": 4.0, "plasma_energy_by_axis_eV": {"a": 3.9, "c": 4.2}, "root_mean_square_fermi_speed_1e6_m_per_s": 0.59, "states_of_both_spins_at_fermi_level_per_eV_per_atom": 0.25, "electron_phonon_coupling_lambda": 0.12, "transport_electron_phonon_coupling": 0.13, "phonon_energy_below_which_half_of_the_transport_coupling_lies_meV": 17, "phonon_energy_below_which_half_of_the_resistivity_at_77K_lies_meV": 16}, "ground_state": {"method": "r²SCAN", "program": "dft", "energy_above_hull_meV_per_atom": 0, "magnetic_order": "none"}, "notes_on_the_results": {"notes": ["In μΩ cm, the resistivity is 1207 times the transport coupling, λ_tr, over the square of the plasma energy in eV, times 0.95 for how fully 300 K excites the phonons, and times 0.94 for the rest: the current favours the states that scatter least, and the bands change within kT of the Fermi level. The rise with temperature and the value at 77 K are by Ziman's formula, which at 77 K lay 10 to 80% above the full Boltzmann equation in our tests.", "The wire is a square one along c, the best of three directions at right angles, whose walls scatter every electron diffusely. Wires in other directions may differ: in our two tests on cubic metals, they gave up to 7% more in NiAl, and about twice as much in ReO₃."]}, "run_times": {"this_property": ["r²SCAN single point, 2 runs (8 atoms): 6 s (72 k-points) and 14 s (768 k-points) on 4 vCPUs (Intel Xeon).", "r²SCAN relaxation (8 atoms, 360 k-points, 4 steps): 16 s on 4 vCPUs (Intel Xeon).", "r²SCAN DFPT electron–phonon coupling with its ground state, Boltzmann resistivity and Eliashberg equations (8 atoms, 486 k-points, 18-point q-mesh, 9,216-point fine k- and q-mesh): 7.7 min on 60 vCPUs (Intel Xeon).", "Together these used 7.8 vCPU-hours."]}}